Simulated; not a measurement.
{"formula": "BaAl2O4", "space_group": "P6_3", "property": "point defect", "of": {"defect": "interstitial H"}, "method": {"name": "HSE06 supercell at one k-point, with the atoms held where r²SCAN left them after a search in PBEsol, and corrected for its size", "program": "VASP 6.6.1, with our DFT code for the band gap and the permittivities, and pydefect 0.10.1 for the correction", "known_error": "Hydrogen's levels were 0.09 eV from measured ones on average in eight semiconductors, though in wide gaps it came out deep where a shallow state is also seen."}, "notes": ["Charges from +1 to −1 were calculated, in a supercell of 112 atoms whose images lie 10.5 Å apart. There, at one mean-value k-point, away from Γ, VASP relaxed eleven defect structures with PBEsol, and then, with r²SCAN, the best at each charge that the defect held. A relaxation stops, often at its first step in the second functional, once it is predicted to gain under 4 meV more in the first or 8 meV in the second, and that gain is counted. One that runs out of steps may have up to 50 meV left. The size correction (after Kumagai and Oba) uses a static permittivity of 10.6 to 10.8 by axis.", "Only its likeliest places were calculated, so a lower one may have been missed. Only the nearest neighbours are listed, so longer bonds may be left out.", "The remaining notes are on the crystal's structure and ground state.", "The gap in r²SCAN is typically 20 to 30% too narrow, by our tests."], "caution": "Some of these results are doubtful; see the notes after them.", "values": {"host_band_gap_eV": 5.8, "stable_charges": [1, -1], "transition_levels": [{"charges": "+1/-1", "above_valence_band_eV": 3.83, "below_conduction_band_eV": 1.97}]}, "structure": {"cell": {"a": 10.458, "c": 8.789}, "sites": [["Ba", "2a", 0, 0, 0], ["Ba", "6c", 0.0077, 0.5009, 0.0121], ["Al", "2b", "1/3", "2/3", 0.2018], ["Al", "2b", "1/3", "2/3", 0.8009], ["Al", "6c", 0.1539, 0.3281, 0.7048], ["Al", "6c", 0.1552, 0.3311, 0.3181], ["O", "2b", "1/3", "2/3", 1.0013], ["O", "6c", -0.0031, 0.8197, 0.7342], ["O", "6c", -0.0004, 0.3136, 0.8006], ["O", "6c", 0.1112, 0.3212, 0.5114], ["O", "6c", 0.1818, 0.6846, 0.7439], ["O", "6c", 0.1792, 0.5009, 0.2565]], "relaxed_in": "r²SCAN", "starting_structure": "a measured one from the Crystallography Open Database"}, "ground_state": {"method": "r²SCAN", "program": "our DFT code", "energy_above_hull_meV_per_atom": 0, "magnetic_order": "none"}, "notes_on_the_results": {"notes": ["VASP then ran HSE06 on three of the defect's structures and on the perfect cell, with the atoms held. Those are the states that were stable in r²SCAN or might become so, and the hybrid hasn't tested any other charge. The valence-band top is the perfect cell's highest level, moved by r²SCAN's step from its k-point to the true top, and the gap of 5.8 eV is HSE06's by our DFT code.", "As the Fermi level rises through the gap, the defect's charge goes from +1 to −1. (+1/−1) lies 3.83 eV above the valence-band top and 1.97 eV below the conduction-band bottom. It takes more than one electron at once (negative U), and there the charge 0 lies 1.09 eV higher.", "Counting from the valence-band top, the study from r²SCAN's energies, in the same gap, has (+1/−1) at 3.73 eV.", "At a charge of +1, it has 1 O at 0.96 Å. At a charge of −1, it has 1 Al at 1.97 Å.", "At a charge of +1 at least one starting structure didn't settle, or rearranged the whole cell, and is left out.", "HSE06 often makes so wide a gap too narrow, by a few tenths of an eV or, in the widest, by over 2 eV, so levels may lie further from one edge or both than is given, and one just inside the true gap may be missed."]}, "run_times": {"this_property": ["Our DFT code, r²SCAN single point (56 atoms, 3×3×3 k-mesh): 14 s on 16 vCPUs (AMD EPYC).", "Our DFT code, HSE06 single point with band energies (56 atoms, 12 k-points, bands at 1 k-point): 3.6 min on 32 vCPUs (AMD EPYC).", "Our DFT code, r²SCAN single point with band energies (56 atoms, 36 k-points, bands at 4 k-points): 24 s on 16 vCPUs (AMD EPYC).", "Our DFT code, r²SCAN DFPT Γ-point phonons, permittivity and Born charges with their ground state (56 atoms, 3×3×3 k-mesh, further k-points of its own for the field's response): 6.1 min on 16 vCPUs (AMD EPYC).", "pydefect, finite-size charge corrections, 13 runs: 2 to 5 s each on 4 vCPUs, summing to 38 s.", "Its runs, timed or not, include those on the perfect crystal, and the semilocal search for the defect's structures."]}}